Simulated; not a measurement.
{"formula": "Sr4GaAl", "space_group": "P4/mmm", "property": "optical response and colour of a metal", "method": {"name": "r²SCAN", "program": "dft", "known_error": "In our tests on 21 metals, its reflectance near 633 nm missed the measured one by 4 percentage points in the median, but by 19 to 28 in copper, TiN and AuAl₂, and in an earlier test by 38 in VN."}, "notes": ["The spectrum is that of independent particles, without local fields or spin–orbit coupling. The free electrons' damping isn't calculated, but taken as 0.1 eV. The transitions between bands are smeared by 0.1 eV, and their lifetimes, which would smooth peaks and dips, are left out.", "A reflectance is a flat surface's at normal incidence, and the colour is that of its mirror reflection in daylight. They and ε are means over polarisations. The film is free-standing and has that mean ε, and the sunlight is AM1.5G. The sphere is far smaller than the wavelength, and a value for a range is a mean over photon energy.", "These are the figures of the magnetic order that is given, and can change much with that order. The plasma energy and colour can be far off if the moments are false. Local fields would change ε most for light polarised perpendicular to its layers.", "The lowest plasmon is taken as the first energy at which ε₁ rises through zero with an ε₂ under 2, or under 5 if that zero is sharp. The strongest peak of energy loss can lie far higher. Over 8 eV ε₁ often grazes zero, so the plasmon can be many eV wide, and another zero could have counted. Its energy hasn't been tested against measurement."], "caution": "The crystal's structure or ground state is in some doubt; see the notes after the results.", "values": {"unscreened_plasma_energy_of_free_electrons_eV": 3.24, "least_unscreened_plasma_energy_over_polarisations_eV": 1.7, "polarisation_of_plasmon_and_onset": "across c", "lowest_plasmon_eV": 9.58, "interband_onset_eV": null, "reflectance_percent": {"450 nm": 42, "550 nm": 56, "633 nm": 64, "650 nm": 65}, "permittivity_at_633_nm": {"ε1": -7.7, "ε2": 8.2}, "interband_ε2": {"0.5 eV": 44, "0.75 eV": 44, "1 eV": 31, "1.25 eV": 19, "1.5 eV": 15, "2 eV": 7.4, "3 eV": 4.5, "5 eV": 3.1}, "plasmonic_quality_−ε1/ε2_at_633_nm": 0.94, "colour_CIELAB": {"L*": 80, "a*": 2, "b*": 14, "C*": 14}, "sunlight_absorbed_by_an_opaque_piece_percent": 39, "daylight_through_a_10_nm_film_percent": 52, "width_of_hyperbolic_range_eV": 0.0, "absorption_of_a_small_sphere_in_water_um2_per_um3": {"400 to 700 nm": 44, "700 to 1350 nm": 7.3}, "mean_interband_ε2_from_800_to_2500_nm": 30}, "structure": {"cell": {"a": 3.948, "c": 14.759}, "sites": [["Sr", "2g", 0, 0, 0.3671], ["Sr", "2h", 0.5, 0.5, 0.1266], ["Ga", "1a", 0, 0, 0], ["Al", "1d", 0.5, 0.5, 0.5]], "relaxed_in": "r²SCAN", "starting_structure": "a calculated one from the Alexandria database"}, "ground_state": {"method": "r²SCAN", "program": "dft", "energy_above_hull_meV_per_atom": 53, "magnetic_order": "ferrimagnetic"}, "notes_on_the_results": {"notes": ["The free electrons' plasma energy is 3.24 eV (3.8 across c and 1.7 along c). The plasmon is given for light polarised across c, where the crystal conducts best. With the transitions between bands, the lowest plasmon lies at 9.58 eV, where that polarisation's ε₁ rises through zero and ε₂, with the free electrons' part, is 0.31. By axis, the lowest plasmons are: none under 8 eV across c and 6.11 eV (a zero at 0.21 eV is too damped) along c.", "Up to 8 eV, the mean ε₂ of the transitions between bands has local peaks of 45 at 0.6 eV and 2.4 at 6.4 eV. For light polarised across c, the ε₂ of the transitions between bands is already over 1 at 0.3 eV, the lowest energy that is looked at, so no onset is given. A clear window, in which it stays under 1 just above the plasmon, is looked for only where the plasmon lies under 5 eV.", "The absorption of a small sphere of it in water has no strong, clear peak between 0.5 and 5 eV, but rises to 104 μm² per μm³ by 5 eV. The sphere's plasmon needs ε₁ near −3.5 and a small ε₂.", "From 0.3 eV, the lowest energy that is looked at, to 0.87 eV, ε₁ is negative for one polarisation and positive for another, and that is the widest of several such stretches. But to count as hyperbolic it has to be larger in size than ε₂ in both, and no such range is 0.05 eV wide. Within that stretch it comes nearest at 0.33 eV, where ε is −69 + 78i across c and 27 + 30i along c.", "The remaining notes are on the crystal's structure and ground state.", "DFT often gives a metal weak moments that the real one lacks, so this one's may not be real."]}, "run_times": {"this_property": ["r²SCAN single point with independent-particle optics (6 atoms, 392 k-points, 111 bands, k·p interpolation between the k-points, spin-polarised): 2.5 min on 4 vCPUs (AMD EPYC)."]}}